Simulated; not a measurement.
{"formula": "CoPd3", "space_group": "P4/mmm", "property": "surface energy and work function", "of": {"face": "(1 0 0)", "terminations": ["CoPd, with 2 Pd at 1.35 Å beneath it as cut", "2 Pd, with CoPd at 1.35 Å beneath it as cut"]}, "method": {"name": "r²SCAN on a slab", "program": "dft", "known_error": "In our r²SCAN tests on four faces of Fe and Ni, work functions were 0.25 to 1.0 eV too low, and Fe's mean surface energy matched measurement; other magnets' are untested."}, "notes": ["The slab was started in the crystal's magnetic order, and no other was tried at the face.", "The surface stress is rough: in our test on one face of a metal, it went from 0.8 to 1.9 N/m with the mesh and the thickness.", "The moments are sizes, for each element's outermost atoms, however deep those lie. Each is within a sphere whose radius is about 0.4 of its atom's shortest bond, so a change in that bond at the face changes the value by that alone.", "The cut breaks 33.7 Pd–Pd (2.71 to 2.81 Å), 19.2 Co–Pd (2.61 Å) and 4.8 Co–Co (2.71 Å) bonds per nm², for the two new faces together.", "The slab's two sides differ, so its energy and stress are their means, and any pair of numbers is in the order of the terminations.", "The slab is bare and stoichiometric. A learned potential (PET-OMat) chose its cut and starting positions, from which r²SCAN relaxed it, with its middle held. A reconstruction may have been missed, and no other thickness was tried.", "The remaining notes are on the crystal's structure and ground state.", "r²SCAN puts the magnetic metals Cr, Fe and Co too low in energy beside many of their compounds, so one that has been made can seem unstable, most of all where that element is among its competing phases.", "r²SCAN can give a metal moments that are too large, or that the real one lacks, and can choose the wrong order."], "caution": "The crystal's structure or ground state is in some doubt; see the notes after the results.", "structure": {"cell": {"a": 2.708, "c": 7.674}, "sites": [["Co", "1a", 0, 0, 0], ["Pd", "1b", 0, 0, 0.5], ["Pd", "2h", 0.5, 0.5, 0.2317]], "relaxed_in": "r²SCAN", "starting_structure": "a calculated one from the Alexandria database", "slab": {"atoms": 16, "thickness_A": 10.8, "surface_cell": {"a": 2.71, "b": 7.67, "gamma": 90.0}}}, "values": {"mean_surface_energy_J_per_m2": 1.8, "work_function_eV": [4.46, 4.52], "mean_tensile_surface_stress_averaged_over_directions_N_per_m": 1.0, "outer_atoms_move_out_from_slab_middle_A": [{"Co": -0.33, "Pd": -0.04}, {"Pd": -0.06}], "moment_within_spheres_of_topmost_atoms_μB": [{"Co": 2.27, "Pd": 0.23}, {"Co": 2.29, "Pd": 0.33}], "their_moment_within_spheres_in_the_crystal_μB": [{"Co": 2.28, "Pd": 0.16}, {"Co": 2.28, "Pd": 0.35}]}, "ground_state": {"method": "r²SCAN", "program": "dft", "energy_above_hull_meV_per_atom": 4, "magnetic_order": "ferromagnetic", "kind_of_order_is_decided_in_this_method": false}, "notes_on_the_results": {"notes": ["Another cut of this face gives 1.78 J/m².", "Another cut of this face gives 1.81 J/m².", "The remaining notes are on the crystal's structure and ground state.", "The magnetic order is undecided, since the lowest states are too close to rank with confidence."]}, "run_times": {"this_property": ["The learned potential PET-OMat, first guess at the structure, which DFT may not use (4 atoms): 7 s on 4 vCPUs (AMD EPYC).", "The learned potential PET-OMat, screening and relaxations of candidate slabs, 3 runs (at most 96 atoms): from 28 s (1 face) to 91 s (14 faces) on 16 vCPUs, summing to 2.6 min.", "r²SCAN relaxation in a fixed cell, 5 runs (spin-polarised, cell with vacuum): from 27 s (8 atoms, 196 k-points, 4 steps) to 3.9 min (32 atoms, 42 k-points, 7 steps) on 16 vCPUs (AMD EPYC), summing to 10 min.", "r²SCAN single point, 5 runs (spin-polarised): from 36 s (8 atoms, 1,920 k-points) to 3.8 min (32 atoms, 80 k-points, cell with vacuum) on 16 vCPUs (AMD EPYC), summing to 9.8 min.", "r²SCAN single point, 4 runs (spin-polarised): from 32 s (4 atoms, 3,600 k-points) to 88 s (8 atoms, 400 k-points, cell with vacuum) on 4 vCPUs (AMD EPYC), summing to 4.3 min.", "Together these used 6.3 vCPU-hours.", "These runs were for 5 cuts of its faces together."]}}